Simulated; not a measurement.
{"property": "XPS core-level shifts at a defect", "host": "wurtzite GaN", "formula": "GaN", "space_group": "P6_3mc", "defect": "Zn on a site of Ga next to a vacancy of N", "symbol": "Zn_Ga–v_N(+2)", "charge": 2, "series": ["Core-level shifts of Zn in wurtzite GaN", "Core-level shifts of the host's atoms around a guest on a site of Ga next to a vacancy of N in wurtzite GaN"], "method": "Every value is calculated by DFT, and not measured, in the plane-wave PAW program VASP 6.6.1. The cell has 156 sites, on a lattice from r²SCAN in our DFT code, with one mean-value k-point, a cutoff of 410 eV, a finer grid for the density than usual and the PAW files Ga_d_GW, N and Zn. The start is the lowest state of this charge in an earlier search of many sites, shapes and spins, in r²SCAN and HSE06. Its relaxation is in the meta-GGA r²SCAN, as a closed shell. That state's bonds, charges and core levels are used to choose at most three atoms, within 5.5 Å of the defect. On that structure, r²SCAN, the screened hybrid HSE06 and the GGA PBEsol give each one's binding energy as the difference of two total energies (ΔSCF), without and with a whole core hole. Its electron leaves the cell, the valence electrons relax, and the atoms and the other core electrons are held. The hole has no spin, and there is no spin–orbit coupling. Such an energy holds a constant of the PAW file, so only its shift is given, from a reference in the same supercell. Our own code aligns each cell with the perfect one by its far atoms' core levels, and takes out the potential of a charged defect's images, as Kumagai and Oba's point charges (Phys. Rev. B 89, 195205) in the crystal's calculated static permittivity. Bader charges are from critic2, with the smooth valence density summed in the whole density's basins, so they can differ from all-electron ones. The warm-ups start from neutral atoms' density, which in a charged cell draws a harmless warning from VASP's mixer (BRMIX).", "definitions": "A positive shift is to a higher binding energy. It's that between two peaks of one sample, with one Fermi level, in the limit of few defects. A defect that moves the Fermi level also moves all the peaks together, which isn't counted. A charged defect's own potential is counted, with no screening by free carriers or by a nearby defect of the other sign. The initial-state part is from the Kohn–Sham core level in the ground state, and the screening part is the rest, which is negative where the electrons screen the hole better than at the reference. The final state is the one that an SCF with a closed shell reached, and there are no satellites, widths or intensities. Few atoms lie beside a dilute defect, so a shift doesn't show that its peak could be seen. A small v is a vacancy.", "lab_check": "This method missed its lab check, whose mark was a mean miss of 25%. On 36 shifts of a host's atom with one or two known bonds changed, r²SCAN's mean miss was 0.63 eV, or 56% of the measured shifts' mean size (59% in HSE06 and 52% in PBEsol). Of the 34 that were measured at 0.3 eV or more, it gave 33 the right sign and 1 almost no shift, but it gave the smaller shift of Si–H in silicon the wrong sign. All are lines of O, C, Si, Ge or As, so no metal's line was checked, and none was measured at a lone defect in a bulk crystal. They are of the same bond at a surface, at an interface or in a film, where its strain, screening and charge differ. Our shift was too large in 13 of the 14 where our defect was charged (mostly O–H), and too small in 15 of the 22 where it was neutral. On 6 shifts between two forms of a guest, mostly in heavily doped or implanted samples, r²SCAN's mean miss was 2.55 eV (89%), with every sign right. Most of that miss is from two shifts in SiO₂ between forms of opposite charge, which it made about 2.5 times too large.", "known_error": "In our tests in r²SCAN, a cell about twice as large moved 35 shifts at 16 charged defects by a mean 0.02 eV (1.5% of their mean size) and at most 0.08, and 12 shifts at 6 neutral ones by a mean 0.04 eV (6%) and at most 0.15, at a deep defect in silicon. A cutoff of 600 eV with harder PAW files for the light elements moved 20 shifts by a mean 0.01 eV (0.7%). Like atoms' core levels in the perfect cells differ by up to 0.04 eV, and mostly by under 0.01, so a shift of under 0.1 eV means little. Searching 61 defects again, with three times the random moves, found a lower state at 7 of their 183 stable charges (4%).", "lines": [{"line": "Zn 2p", "atom": "Zn1", "which": "the defect's own Zn", "neighbours_in_r²SCAN": "3 N at 1.93 to 1.94 Å", "Bader_charge_in_r²SCAN_e": 1.01, "against": "the line of Zn_Ga(-1) in the same crystal", "shift_eV": {"r²SCAN": 2.06, "HSE06": 2.12, "PBEsol": 1.97}, "agreement_between_methods": "The three methods agree on the sign. They span 0.15 eV, or 7% of their mean size.", "parts_in_r²SCAN_eV": {"initial_state": 2.23, "screening": -0.17}, "alignment_and_images_included_in_r²SCAN_eV": 0.93, "reference_sites_in_r²SCAN": [{"neighbours": "4 N at 2.02 Å", "Bader_charge_e": 1.1}]}, {"line": "N 1s", "atom": "N4", "which": "the N whose bonds the defect changes most, or one of several such, which is on or near a site of its own, 1.9 Å from the nearest part of the defect", "neighbours_in_r²SCAN": "3 Ga at 1.90 to 1.94 Å and 1 Zn at 1.94 Å", "Bader_charge_in_r²SCAN_e": -1.58, "against": "the line of N in the perfect crystal", "shift_eV": {"r²SCAN": 0.41, "HSE06": 0.4, "PBEsol": 0.42}, "agreement_between_methods": "The three methods agree on the sign. They span 0.02 eV, or 5% of their mean size.", "parts_in_r²SCAN_eV": {"initial_state": 0.45, "screening": -0.04}, "alignment_and_images_included_in_r²SCAN_eV": 0.55, "reference_sites_in_r²SCAN": [{"neighbours": "4 Ga at 1.95 Å", "Bader_charge_e": -1.61}]}, {"line": "Ga 2p", "atom": "Ga5", "which": "the Ga whose bonds the defect changes most, or one of several such, which is on or near a site of its own, 2.3 Å from the nearest part of the defect", "neighbours_in_r²SCAN": "3 N at 1.87 Å", "Bader_charge_in_r²SCAN_e": 1.49, "against": "the line of Ga in the perfect crystal", "shift_eV": {"r²SCAN": 1.64, "HSE06": 1.76, "PBEsol": 1.58}, "agreement_between_methods": "The three methods agree on the sign. They span 0.18 eV, or 11% of their mean size.", "parts_in_r²SCAN_eV": {"initial_state": 1.76, "screening": -0.12}, "alignment_and_images_included_in_r²SCAN_eV": 0.53, "reference_sites_in_r²SCAN": [{"neighbours": "4 N at 1.95 Å", "Bader_charge_e": 1.61}]}], "structure_in_r²SCAN": {"shape": "One Zn lies 0.35 Å from a 4-fold site of Ga, with 3 N at 1.93 to 1.94 Å. A 4-fold site of N is empty, 2.29 Å from the Zn.", "largest_force_eV_per_Å": 0.03, "triplet_above_the_closed_shell_at_this_structure_and_k_point_eV": 1.66, "nearest_and_most_shifted_atoms": {"columns": "atom, x, y and z (Å from the defect's middle), Bader charge (e), and initial-state shift (eV; Ga 2p, N 1s and Zn 2p) from its own site in the perfect crystal, or for one of the defect's own atoms from its reference", "rows": ["Zn1 -0.938 0.541 0.374 +1.01 +2.23", "N2 -2.295 -0.587 -0.408 -1.58 +0.41", "N3 -0.636 2.282 -0.406 -1.58 +0.42", "N4 -0.647 0.372 2.282 -1.58 +0.45", "Ga5 0.926 -2.747 0.392 +1.49 +1.76", "Ga6 2.846 0.570 0.397 +1.48 +1.76", "Ga7 0.924 -0.532 -2.799 +1.51 +1.66", "Ga8 -2.246 3.158 0.259 +1.61 +0.47", "Ga9 -3.859 0.367 0.260 +1.61 +0.46", "Ga10 -0.649 2.218 2.876 +1.62 +0.44", "Ga11 -2.248 -0.548 2.876 +1.62 +0.43", "N12 2.540 -3.294 -0.383 -1.59 +1.11", "N13 4.127 -0.550 -0.382 -1.59 +1.10", "N14 0.940 -2.388 2.231 -1.59 +1.08", "N15 2.548 0.391 -2.970 -1.60 +1.05", "N16 0.936 -2.400 -2.972 -1.60 +1.05", "N17 2.541 0.379 2.236 -1.59 +1.08", "N18 -0.675 -3.306 -0.387 -1.58 +1.07"]}, "references": {"Zn_Ga(-1)": "One Zn lies on a 4-fold site of Ga, with 4 N at 2.02 Å."}, "primitive_cell_Å": ["3.1839 0.0000 0.0000", "-1.5920 2.7574 0.0000", "0.0000 0.0000 5.1846"], "supercell_matrix": [[3, -1, 1], [-2, -3, 2], [1, -2, -2]], "nearest_image_Å": 12.6}, "run_times": ["r²SCAN relaxation in VASP, with core levels and a triplet's single point, 2 runs (155 to 156 atoms): 846 to 2,055 s each on 16 vCPUs (AMD EPYC).", "r²SCAN relaxation of the perfect cell in VASP, with core levels (156 atoms): 701 s on 16 vCPUs (AMD EPYC).", "r²SCAN single point in VASP, and its Bader charges in critic2, 3 runs (155 to 156 atoms): 572 to 623 s each on 16 vCPUs (AMD EPYC, Intel Xeon).", "r²SCAN single points without a core hole and with each, in VASP, from a semilocal warm-up, 4 runs (155 to 156 atoms): 970 to 2,245 s each on 16 vCPUs (AMD EPYC, Intel Xeon).", "HSE06 single point without a core hole, in VASP, from a semilocal warm-up, 3 runs (155 to 156 atoms): 2,467 to 3,498 s each on 16 vCPUs (AMD EPYC).", "HSE06 single point with a core hole, in VASP, from a semilocal warm-up, 6 runs (155 to 156 atoms): 1,786 to 3,847 s each on 16 vCPUs (AMD EPYC, Intel Xeon).", "PBEsol single points without a core hole and with each, in VASP, from a semilocal warm-up, 4 runs (155 to 156 atoms): 486 to 1,031 s each on 16 vCPUs (AMD EPYC).", "PBEsol single point without a core hole, in VASP, from a semilocal warm-up (156 atoms): 181 s on 16 vCPUs (Intel Xeon)."]}